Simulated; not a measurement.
{"formula": "PrSn3", "space_group": "Pm-3m", "property": "orbital make-up of the electronic states", "method": {"name": "r²SCAN, with Löwdin's projections of the states", "program": "our DFT code", "known_error": "In our tests on 61 crystals, our DFT code and VASP agreed within 0.05 eV on a centre and 1 point on a share nine times in ten, but another choice of orbitals often changes a share by 10 to 60% of itself, and typically moves a centre by 0.1 eV, or by 0.3 for an early metal's d and 0.7 for a metal's p."}, "notes": ["Our DFT code projects the states on free atoms' orbitals, made orthogonal by Löwdin's method, and our own script averages over energy, so counts and shares are approximate.", "A shell's centre is the mean energy of the middle 80% of its filled states, over all its element's atoms, and its marks are the means around their 10% and 90% points. Its count includes its share of the bonds, so a formally empty shell has one too.", "Energies are from the Fermi level, and states are counted down to −17 eV. A shell may have gaps between its marks, so its centre is a mean and needn't be a level. Weight in a distant band can pull a mark far out, and the centre too.", "Densities of states are of both spins, and are converged to about 5%, except beside narrow peaks and in dips. Those at the Fermi level are averaged over about 0.1 eV, so beside a steep edge they take in its tail.", "The rest of the states lies in shells that aren't named, such as most elements' outer s, or in no orbital, as between the atoms. Most metals' empty p shells aren't projected on, so their neighbours' counts and shares take in part of that weight.", "The d shell of Pr is wide enough to take in part of the neighbours' states, so its weight in the filled states and at the Fermi level can be too high.", "These states are calculated without spin–orbit coupling, which would split Sn 5p.", "The remaining notes are on the crystal's structure and ground state.", "Pr is calculated as trivalent, with its 4f electrons held in the core, so their moment and levels are left out. Its PAW file is pslibrary's, regenerated with an added f projector that was set by agreement with VASP.", "r²SCAN puts grey tin, the reference for Sn, about 0.1 eV per atom too far below white tin, the metal (against the real difference in Mehl et al., arXiv:2010.07168). So a metal's formation energy can be about 0.1 eV too high for each Sn atom, as our fit to measured intermetallics also finds, with a wide scatter. That changes its energy above the hull only where elemental Sn is a competing phase.", "The ground state's values with spin–orbit coupling are our DFT code's without it, plus the changes that VASP finds in r²SCAN, since our DFT code can't add it with our PAW files that hold 4f electrons in the core."], "values": {"filled_shells": {"Pr 5d": {"electrons_per_atom": 2.4, "centre_eV": -2.93, "lower_mark_eV": -7.4, "upper_mark_eV": -0.6}, "Sn 5s": {"electrons_per_atom": 1.5, "centre_eV": -7.13, "lower_mark_eV": -9.7, "upper_mark_eV": -2.5}, "Sn 5p": {"electrons_per_atom": 2.4, "centre_eV": -2.98, "lower_mark_eV": -7.5, "upper_mark_eV": -0.7}}, "states_at_the_fermi_level_per_eV_per_atom": 0.64, "mean_states_per_eV_per_atom_in_ranges_from_the_fermi_level": {"−1.5 to 0 eV": 0.44, "−0.3 to 0 eV": 0.55, "0 to 0.3 eV": 0.49, "0 to 1.5 eV": 0.58}, "shares_at_the_fermi_level_percent": {"Sn 5p": 59, "Pr 5d": 23, "Sn 5s": 13, "the rest": 5}, "states_at_the_fermi_level_per_eV_per_atom_of_its_element": {"Pr 5d": 0.58, "Sn 5s": 0.11, "Sn 5p": 0.5}}, "structure": {"cell": {"a": 4.78}, "sites": [["Pr", "1a", 0, 0, 0], ["Sn", "3c", 0, 0.5, 0.5]], "relaxed_in": "r²SCAN", "starting_structure": "a measured one from the Crystallography Open Database"}, "ground_state": {"method": "r²SCAN", "program": "our DFT code", "energy_above_hull_meV_per_atom": 42, "magnetic_order_without_4f_moments": "none"}, "notes_on_the_results": {"notes": ["Within 1.5 eV of the Fermi level the density of states, per eV and atom and averaged over about 0.1 eV, is highest (0.78) at +0.60 eV. Within 1.5 eV of the Fermi level it is lowest (0.21) at −0.70 eV."]}, "run_times": {"this_property": ["Our DFT code, r²SCAN single point with density of states (4 atoms, 8×8×8 k-mesh, 14×14×14 k-mesh for the density of states): 12 s on 4 vCPUs (AMD EPYC)."]}}